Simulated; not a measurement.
{"formula": "SrGa2Se4", "space_group": "Cccm", "property": "Seebeck coefficient against doping and temperature", "of": {"carriers": "electrons"}, "method": {"name": "Boltzmann equation at a constant relaxation time, on HSE06's bands with spin–orbit coupling, as our own script fitted them to its levels and r²SCAN's", "program": "The DFT code and BoltzTraP2 26.3.1", "known_error": "In our only tests with gaps over 1 eV in r²SCAN, on three oxides and TiCoSb, whose gaps reach 2.2 eV, it fell short of all 14 measured coefficients, typically by a third. Our checks add no k-points between the lines that a note describes, so a value can occasionally be off by several times what they show, above all where many bands cross near an edge, as in a supercell."}, "notes": ["Each mass is that of one parabolic band with as many electrons and the same conductivity or Seebeck coefficient.", "The values without an axis are for grains of all orientations side by side.", "While one sign of carrier conducts, the coefficient depends on how the relaxation time changes with energy, and not on its length. The second set of values has scattering in proportion to the density of states, which in doped crystals missed measurements by more, nearly always falling short, and sometimes had the wrong sign.", "Doping only moves the Fermi level in the static crystal's bands, which is crude at 10²¹ per cm³. Phonon drag and polarons are left out, and whether the crystal can be so doped or so heated isn't calculated.", "The remaining notes are on the crystal's structure and ground state.", "The gap in r²SCAN+rVV10 is typically 20 to 30% too narrow, by our tests."], "caution": "Some of these results are doubtful; see the notes after them.", "values": {"net_doping_per_cm3": [1e+18, 1e+19, 1e+20, 1e+21], "seebeck_coefficient_microvolt_per_K": {"300 K": [-358, -172, -60, null], "600 K": [-459, -267, -124, -50], "900 K": [-536, -342, -178, -75]}, "seebeck_coefficient_with_scattering_by_density_of_states_microvolt_per_K": {"300 K": [-312, -131, -13, null], "600 K": [-395, -203, -44, 32], "900 K": [-449, -253, -79, 22]}, "seebeck_coefficient_by_axis_microvolt_per_K": {"a": {"300 K": [-357, -172, -68, null], "600 K": [-465, -274, -138, -46], "900 K": [-549, -355, -192, -74]}, "b": {"300 K": [-359, -173, -54, null], "600 K": [-454, -261, -109, -40], "900 K": [-522, -327, -159, -67]}, "c": {"300 K": [-358, -173, -56, null], "600 K": [-457, -264, -118, -62], "900 K": [-532, -338, -175, -83]}}, "conductivity_over_relaxation_time_1e18_per_ohm_m_s": {"300 K": [0.079, 0.78, 6.9, null], "600 K": [0.074, 0.74, 6.8, 41], "900 K": [0.068, 0.67, 6.2, 37]}, "conductivity_over_relaxation_time_by_axis_1e18_per_ohm_m_s": {"a": {"300 K": [0.091, 0.89, 8.1, null], "600 K": [0.087, 0.86, 8.4, 60], "900 K": [0.083, 0.82, 8.0, 53]}, "b": {"300 K": [0.069, 0.68, 6.0, null], "600 K": [0.065, 0.64, 5.6, 25], "900 K": [0.057, 0.56, 4.8, 23]}, "c": {"300 K": [0.077, 0.76, 6.7, null], "600 K": [0.072, 0.71, 6.4, 39], "900 K": [0.065, 0.64, 5.8, 35]}}, "fermi_level_above_the_conduction_band_bottom_eV": {"300 K": [-0.04, 0.03, 0.2, null], "600 K": [-0.14, -0.01, 0.18, 0.49], "900 K": [-0.27, -0.09, 0.14, 0.46]}, "conductivity_mass_in_electron_masses": {"300 K": [0.36, 0.36, 0.41, null], "600 K": [0.38, 0.38, 0.42, 0.68], "900 K": [0.41, 0.42, 0.46, 0.76]}, "seebeck_mass_in_electron_masses": {"300 K": [0.35, 0.35, 0.44, null], "600 K": [0.38, 0.39, 0.51, 0.84], "900 K": [0.46, 0.47, 0.57, 0.87]}, "highest_power_factor_over_relaxation_time_1e10_W_per_m_K2_s": {"300 K": 4.4, "600 K": 14, "900 K": 25}, "doping_at_that_power_factor_per_cm3": {"300 K": 3e+20, "600 K": 3e+20, "900 K": 4e+20}, "seebeck_coefficient_at_that_power_factor_microvolt_per_K": {"300 K": -51, "600 K": -87, "900 K": -114}, "with_a_coefficient_of_at_least_100_microvolt_per_K": {"highest_power_factor_over_relaxation_time_1e10_W_per_m_K2_s": {"300 K": 2.4, "600 K": 13}, "doping_at_that_power_factor_per_cm3": {"300 K": 2e+19, "600 K": 2e+20}, "seebeck_coefficient_at_that_power_factor_microvolt_per_K": {"300 K": -128, "600 K": -100}}, "gap_of_these_bands_eV": 2.72}, "structure": {"cell": {"a": 6.26, "b": 10.871, "c": 10.921}, "sites": [["Sr", "4a", 0, 0, 0.25], ["Ga", "8l", 0.0013, 0.2605, 0], ["Se", "8k", 0.25, 0.25, 0.1693], ["Se", "8l", 0.2352, 0.9189, 0]], "relaxed_in": "r²SCAN+rVV10", "starting_structure": "a calculated one from the Materials Project"}, "ground_state": {"method": "r²SCAN+rVV10", "program": "dft", "energy_above_hull_meV_per_atom": 5, "magnetic_order": "none"}, "notes_on_the_results": {"notes": ["The bands are r²SCAN's, corrected by a fit to HSE06's own levels at 37 k-points. Near the edges the fit misses a point that is left out of it by about 5 meV, on average.", "The bands have a gap of 2.72 eV, against a gap of 2.17 eV in r²SCAN with spin–orbit coupling.", "Within 0.3 eV of their bottom, the conduction bands have minima at the zone-boundary point k = (0, 1, 0) (one valley) and at a point near k = (0.54, 0.01, 0) (2 valleys, 0.24 eV higher). Here k is in the reciprocal axes of the conventional cell. Valleys with a barrier of under 15 meV between them count as one. Where two bands cross, the interpolation can make the crossing look like a valley.", "The sums count the calculated bands' states within 1.2 eV of the band edges, with BoltzTraP2's limit on the Fermi function's argument (fd._FD_XMAX) set to 60. For the second set, our script finds the mean squared velocity at each energy in bins of 0.005 meV, on up to eight randomly shifted k-meshes.", "BoltzTraP2 interpolated the bands from 456 k-points that symmetry leaves distinct, and misses further points near the edges by about 1 meV. The crystal's lattice planes lie up to 10.9 Å apart, so each k-point near a band edge was put on a line of 12 across the zone, at right angles to those planes. As a check, the sums were repeated with lines of half as many, and with a Fourier series that is smoother from one line to the next, each time with other random shifts. That changes the given tables of Seebeck coefficients and conductivities by 5% or less, with a coefficient's size taken as at least 86 μV/K and at most 500.", "A null Seebeck coefficient at one doping is where the Fermi level would lie over 0.5 eV beyond the gap, which wasn't calculated.", "The highest power factor is sought among the dopings of 10¹⁷ to 10²¹ per cm³ that give the coefficient the carriers' own sign, and leave the Fermi level within 0.5 eV of the gap. At 300 and 600 K its coefficient is under 100 μV/K in size, so the carriers' own conduction of heat would leave a poor thermoelectric.", "The remaining notes are on the crystal's structure and ground state.", "The crystal lies 5 meV per atom above another structure of this formula, one from OQMD in space group Fddd."]}, "run_times": {"this_property": ["r²SCAN single point, 2 runs (14 atoms): 13 s (32 k-points) and 24 s (108 k-points) on 4 vCPUs (AMD EPYC).", "r²SCAN single point with band energies (14 atoms, 32 k-points, bands at 57 k-points): 21 s on 16 vCPUs (AMD EPYC).", "r²SCAN single point with band energies (14 atoms, 32 k-points, bands at 15 k-points): 18 s on 4 vCPUs (AMD EPYC).", "r²SCAN+SOC single point with band energies, 10 runs (14 atoms, 32 k-points): from 18 s (bands at 7 k-points) to 3.5 min (bands at 62 k-points) on 16 vCPUs, summing to 15 min.", "Gaussian-process model of a hybrid's correction to the bands, 3 runs: 2 s each on 4 vCPUs (AMD EPYC), summing to 6 s.", "HSE06+SOC single point with band energies, 5 runs (14 atoms, 16 k-points, bands at 6 k-points, light settings): 90 s to 3.0 min each on 32 vCPUs, summing to 11 min.", "BoltzTraP2, band interpolation and Boltzmann transport, 3 runs (14 atoms, 12 bands): from 9 s (374 irreducible k-points) to 10 s (456 irreducible k-points) on 4 vCPUs (AMD EPYC), summing to 28 s.", "BoltzTraP2, band interpolation and search for valleys (14 atoms, 12 bands, 214 irreducible k-points): 2 s on 4 vCPUs (AMD EPYC).", "Together these used 10 vCPU-hours."]}}